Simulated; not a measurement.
{"formula": "Ag3Au3Sn2", "space_group": "C2/m", "property": "electric field gradients and quadrupole couplings", "method": {"name": "r²SCAN", "program": "dft", "known_error": "These runs use's own PAW data, which differ from the ground state's."}, "notes": ["The gradients are for atoms at rest. Vzz is the tensor's principal value of largest size. A coupling is the size of eQVzz/h, for the isotope's tabulated quadrupole moment Q (Stone, IAEA, INDC(NDS)-0833, 2021). A site's number counts its element's sites in the structure's order.", "Spin–orbit coupling is left out, which can move the gradients at and beside Au and Sn. In our tests it moved some heavy elements' by next to nothing, and Bi's in Bi₂Se₃ by over half.", "The remaining notes are on the crystal's structure and ground state.", "The crystal's structure is within 0.1 Å of space group Immm."], "caution": "Some of these results are doubtful; see the notes after them.", "structure": {"cell": {"a": 12.66, "b": 5.158, "c": 5.162, "beta": 113.91}, "sites": [["Ag", "2a", 0, 0, 0], ["Ag", "4i", 0.1188, 0, 0.617], ["Au", "2d", 0, 0.5, 0.5], ["Au", "4i", 0.3753, 0, 0.8745], ["Sn", "4i", 0.2531, 0, 0.2509]], "relaxed_in": "r²SCAN", "starting_structure": "a calculated one from the Alexandria database"}, "values": {"sites": {"Ag1": {"Vzz_1e21_V_per_m2": -2.17, "asymmetry": 0.72}, "Ag2": {"Vzz_1e21_V_per_m2": -6.43, "asymmetry": 0.49}, "Au1": {"Vzz_1e21_V_per_m2": -3.74, "asymmetry": 0.48, "Vzz_axis": "at 86° to its shortest bond (to Sn)", "isotope": "197Au", "quadrupole_coupling_size_MHz": 49.5, "highest_NQR_line_MHz": 25.7}, "Au2": {"Vzz_1e21_V_per_m2": -12.5, "asymmetry": 0.43, "Vzz_axis": "along its bonds to Ag and Au", "isotope": "197Au", "quadrupole_coupling_size_MHz": 165, "highest_NQR_line_MHz": 85.0}, "Sn": {"Vzz_1e21_V_per_m2": -11.4, "asymmetry": 0.04}}}, "ground_state": {"method": "r²SCAN", "program": "dft", "energy_above_hull_meV_per_atom": 98, "magnetic_order": "none"}, "notes_on_the_results": {"notes": ["At Au1, a coarser mesh of k-points changes the gradient by 14%.", "By Löwdin's projections in the DFT code, Au1's d orbitals hold 9.74 electrons, and dxy + dx²−y² − (dxz + dyz)/2 − dz² is −0.03, with z along the axis of Vzz; Au2's d orbitals hold 9.71 electrons, and dxy + dx²−y² − (dxz + dyz)/2 − dz² is 0.00, with z along the axis of Vzz. These counts move charge from anions to cations, so they compare only between sites with like neighbours, and to about 0.03 electron. A positive imbalance makes Vzz more positive, but uneven p orbitals, which aren't counted, often outweigh it.", "The gradient at Au1 and Au2 is less sure than the known error says. Those of linear gold(I) were 11 to 38% too small, and those of square-planar gold(III) up to 1.9 mm/s off, most of all where the measured one is near zero.", "At Ag1, Ag2 and Sn, a coarser mesh of k-points may change the gradient by up to a quarter, or by 0.04 × 10²¹ V/m² where it is small."]}, "run_times": {"this_property": ["r²SCAN single point with electric field gradients (8 atoms, 2,560 k-points): 38 s on 16 vCPUs (Intel Xeon).", "r²SCAN single point with electric field gradients on a coarser k-mesh as a check (8 atoms, 1,200 k-points): 2.1 min on 4 vCPUs (Intel Xeon).", "r²SCAN single point (8 atoms, 576 k-points): 42 s on 16 vCPUs (AMD EPYC).", "Together these used 30 vCPU-minutes."]}}